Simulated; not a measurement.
{"formula": "La3Zn3Ge2SbO14", "space_group": "P321", "property": "Pockels effect", "method": {"name": "r²SCAN perturbation theory for χ⁽²⁾, the Raman tensors, the Born charges and the vibrations at Γ, in a clamped cell at 0 K and at low optical frequency", "program": "The DFT code, with our own scripts for combining those by Veithen, Gonze and Ghosez's formula", "known_error": "In our tests of χ⁽²⁾, from which the electrons' part follows, on 17 crystals with gaps over 1.5 eV in r²SCAN, a main entry was typically 15% from the one measured with infrared light and at worst 3 times it, in NaNO₂, and small entries were far rougher."}, "notes": ["The electrons' response keeps r²SCAN's own gap, which is about 3.6 eV on its k-mesh, though a mesh can miss the band edges. The electrons' part of r doesn't rest on the vibrations, and is given for its own best directions.", "r²SCAN can make the gap of an oxide of Zn far too narrow and the electrons' response too large, as in our tests it made ZnO's d₃₃ three times what Zu et al. (arXiv:2304.14532) measured.", "The values leave out spin–orbit coupling.", "The remaining notes are on the crystal's structure and ground state.", "The gap in r²SCAN is typically 20 to 30% too narrow, by our tests."], "values": {"largest_r_pm_per_V": null, "largest_n3r_pm_per_V": null, "largest_n3r_over_the_permittivity_along_the_field_pm_per_V": null, "largest_electrons_part_pm_per_V": 0.78, "refractive_indices_for_light_polarised": {"across c": 1.928, "along c": 1.939}}, "structure": {"cell": {"a": 8.328, "c": 5.238}, "sites": [["La", "3e", 0.4213, 0, 0], ["Zn", "3f", 0.7633, 0, 0.5], ["Ge", "2d", "1/3", "2/3", 0.5502], ["Sb", "1a", 0, 0, 0], ["O", "2d", "1/3", "2/3", 0.2169], ["O", "6g", 0.0837, 0.2238, 0.2192], ["O", "6g", 0.1516, 0.6811, 0.6994]], "relaxed_in": "r²SCAN", "starting_structure": "a measured one from the Crystallography Open Database"}, "ground_state": {"method": "r²SCAN", "program": "dft", "energy_above_hull_meV_per_atom": 3, "magnetic_order": "none"}, "notes_on_the_results": {"notes": ["No r is given. A vibration at Γ is imaginary, at 57i cm⁻¹, so in r²SCAN the crystal would distort, unless zero-point motion or heat holds it. The ions' response is given only at a minimum. That vibration's kinetic energy is 72% O and 24% La. Moving the atoms along the vibration at 57i cm⁻¹ would lower the space group to P3.", "The remaining notes are on the crystal's structure and ground state.", "The crystal's relaxation began in space group C2 with 23 atoms in the primitive cell, and ended within 0.03 Å of the higher symmetry of space group P321."]}, "run_times": {"this_property": ["r²SCAN DFPT Raman tensors and χ⁽²⁾ with their ground state (23 atoms, 12 k-points, 45-point k-mesh for the density and further k-points of its own for the field's response): 2.9 min on 16 vCPUs (AMD EPYC).", "r²SCAN DFPT Γ-point phonons, permittivity and Born charges with their ground state (23 atoms, 32 k-points, further k-points of its own for the field's response): 85 s on 16 vCPUs (AMD EPYC).", "Together these used 69 vCPU-minutes."]}}